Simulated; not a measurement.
{"formula": "Ba(PF6)2", "space_group": "P1", "property": "one free layer's structure and bands, and the energy to peel it off the crystal", "method": {"name": "r²SCAN+rVV10, with HSE06 for the gap that is marked so", "program": "dft", "known_error": "In our tests its exfoliation energies lay within the wide scatter of measurements for three crystals and 35% under the one measurement for a fourth, the gaps of 11 monolayers were on average a fifth narrower than tunnelling spectra give on a substrate (which itself narrows them), and the ionisation energies of three dichalcogenides were within 0.15 eV of the usual values on a substrate, so that with the narrow gaps their affinities came out 0.4 to 0.6 eV too large, while wide-gap BN's ionisation energy was 1.5 eV too small. Those tests were all without HSE06."}, "notes": ["Here k is in the reciprocal vectors of the layer's cell.", "The layer's values leave out spin–orbit coupling.", "The shortest contact between the crystal's layers is F–F.", "The layer was relaxed with about 14 Å of vacuum between its images, keeping its symmetry, and wasn't tested for distortions or unstable vibrations. Its cell is converged to about 0.3% by its stress, with any steps made between relaxations in fixed cells.", "The space group and the ground state are the bulk crystal's, as are the sizes of the errors in the later notes, though their warnings about the method hold for the layer too.", "The remaining notes are on the crystal's structure and ground state.", "The gap of a halide in r²SCAN+rVV10 is typically 25 to 35% too narrow, by our tests."], "caution": "Some of these results are doubtful; see the notes after them.", "structure": {"free_layer": {"layer_group_in_its_standard_setting": "c211", "cell": {"a": 4.87, "b": 5.219, "gamma": 117.81}, "columns": ["element", "x", "y", "height_Å"], "atoms": [["Ba", 0.0032, 0.0064, 0.0], ["P", 0.5992, 0.3912, -2.342], ["P", 0.792, 0.3912, 2.342], ["F", 0.6907, 0.265, -3.567], ["F", 0.613, 0.6598, -3.097], ["F", 0.2326, 0.1994, -2.59], ["F", 0.957, 0.5762, -1.845], ["F", 0.5769, 0.1186, -1.371], ["F", 0.5018, 0.511, -0.914], ["F", 0.0092, 0.511, 0.914], ["F", 0.5417, 0.1186, 1.371], ["F", 0.6191, 0.5762, 1.845], ["F", 0.9667, 0.1994, 2.59], ["F", 0.0468, 0.6598, 3.097], ["F", 0.5743, 0.265, 3.567]], "relaxed_in": "r²SCAN+rVV10"}, "bulk_crystal": {"cell": {"a": 4.882, "b": 5.206, "c": 9.242, "alpha": 76, "beta": 74.51, "gamma": 62.12}, "sites": [["Ba", "1a", 0, 0, 0], ["P", "1a", 0.4974, 0.545, 0.2657], ["P", "1a", 0.8795, 0.6899, 0.7357], ["F", "1a", 0.0377, 0.5253, 0.8971], ["F", "1a", 0.0714, 0.8837, 0.7053], ["F", "1a", 0.1601, 0.4382, 0.6507], ["F", "1a", 0.1211, 0.73, 0.2947], ["F", "1a", 0.4594, 0.4692, 0.1036], ["F", "1a", 0.4799, 0.2525, 0.3504], ["F", "1a", 0.5154, 0.848, 0.1559], ["F", "1a", 0.539, 0.6333, 0.4045], ["F", "1a", 0.5938, 0.9377, 0.8456], ["F", "1a", 0.6796, 0.4954, 0.7939], ["F", "1a", 0.7134, 0.8556, 0.5973], ["F", "1a", 0.8758, 0.3745, 0.2088]], "relaxed_in": "r²SCAN+rVV10", "starting_structure": "a guess, made by putting other elements into another crystal's structure, and relaxing or resizing it with learned potentials"}}, "values": {"exfoliation_energy_meV_per_Å2": 9.4, "exfoliation_energy_meV_per_atom": 14, "layer_band_gap_eV": 8.64, "layer_gap_is_direct": null, "layer_least_direct_gap_eV": 8.64, "layer_least_direct_gap_at": "Γ", "layer_band_gap_hse06_eV": 10.16, "layer_ionisation_energy_eV": 11.09, "layer_electron_affinity_eV": 2.45, "layer_magnetic_order": "none", "layer_thickness_between_outermost_nuclei_Å": 7.13, "layer_strain_when_freed_percent": {"least": -0.3, "greatest": 0.3}, "layer_spacing_in_the_crystal_Å": 8.82, "shortest_contact_between_layers_Å": 2.77}, "ground_state": {"method": "r²SCAN+rVV10", "program": "dft", "energy_above_hull_meV_per_atom": 0, "magnetic_order": "none"}, "notes_on_the_results": {"notes": ["The layer's gap comes out indirect, with its valence top at k = (0, 0.5) and its conduction bottom at Γ, but by under 0.1 eV, too little for the method to settle.", "In HSE06, by the DFT code, at the same positions and without spin–orbit coupling, the layer's gap is 10.16 eV, direct or nearly so. The crystal's gap in HSE06 is 10.04 eV.", "The remaining notes are on the crystal's structure and ground state.", "Learned potentials relaxed some other structures of this formula and put them higher, and DFT didn't calculate them, so one may still be lower."]}, "run_times": {"this_property": ["r²SCAN+rVV10 single point, 10 runs (15 atoms, 75 k-points): 7 to 11 s each on 16 vCPUs (AMD EPYC), summing to 90 s.", "r²SCAN+rVV10 single point, 2 runs (15 atoms, 25 k-points, cell with vacuum): 28 to 30 s each on 4 vCPUs (AMD EPYC).", "r²SCAN+rVV10 relaxation in a fixed cell, 5 runs (15 atoms, 25 k-points, cell with vacuum): from 11 s to 17 s (both of those: 5 steps) on 16 vCPUs (AMD EPYC), summing to 67 s.", "r²SCAN+rVV10 single point with band energies, 2 runs (15 atoms, 25 k-points, cell with vacuum): 17 s (bands at 19 k-points) and 21 s (bands at 56 k-points) on 16 vCPUs (AMD EPYC).", "HSE06 single point with band energies (15 atoms, 15 k-points, bands at 2 k-points, cell with vacuum): 31 s on 16 vCPUs (AMD EPYC).", "HSE06 single point (15 atoms, 24 k-points): 17 s on 16 vCPUs (AMD EPYC).", "Together these used 69 vCPU-minutes."]}}